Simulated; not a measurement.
{"formula": "LaRu2GeC", "space_group": "Cmcm", "property": "orbital make-up of the electronic states", "method": {"name": "r²SCAN, with Löwdin's projections of the states", "program": "our DFT code", "known_error": "In our tests on 61 crystals, our DFT code and VASP agreed within 0.05 eV on a centre and 1 point on a share nine times in ten, but another choice of orbitals often changes a share by 10 to 60% of itself, and typically moves a centre by 0.1 eV, or by 0.3 for an early metal's d and 0.7 for a metal's p."}, "notes": ["Our DFT code projects the states on free atoms' orbitals, made orthogonal by Löwdin's method, and our own script averages over energy, so counts and shares are approximate.", "A shell's centre is the mean energy of the middle 80% of its filled states, over all its element's atoms, and its marks are the means around their 10% and 90% points. Its count includes its share of the bonds, so a formally empty shell has one too.", "Energies are from the Fermi level, and states are counted down to −12 eV, or −17 for La 5d, Ge 4s, Ge 4p and C 2p. A shell may have gaps between its marks, so its centre is a mean and needn't be a level. Weight in a distant band can pull a mark far out, and the centre too.", "Densities of states are of both spins, and are converged to about 5%, except beside narrow peaks and in dips. Those at the Fermi level are averaged over about 0.1 eV, so beside a steep edge they take in its tail.", "The rest of the states lies in shells that aren't named, such as most elements' outer s, or in no orbital, as between the atoms. Most metals' empty p shells aren't projected on, so their neighbours' counts and shares take in part of that weight.", "The d shell of La is wide enough to take in part of the neighbours' states, so its weight in the filled states and at the Fermi level can be too high.", "The f shell of La is empty in the free atom, so its count is mixed in from other states, and its weight in the filled states and at the Fermi level depends much on the projection."], "values": {"filled_shells": {"La 5d": {"electrons_per_atom": 2.1, "centre_eV": null, "lower_mark_eV": null, "upper_mark_eV": -0.4}, "La 4f": {"electrons_per_atom": 0.2, "centre_eV": -2.07, "lower_mark_eV": -6.2, "upper_mark_eV": -0.2}, "Ru 4d": {"electrons_per_atom": 7.2, "centre_eV": -2.63, "lower_mark_eV": -5.3, "upper_mark_eV": -0.5}, "Ge 4s": {"electrons_per_atom": 1.3, "centre_eV": -9.17, "lower_mark_eV": -9.6, "upper_mark_eV": -5.9}, "Ge 4p": {"electrons_per_atom": 2.8, "centre_eV": -3.31, "lower_mark_eV": -5.2, "upper_mark_eV": -0.9}, "C 2p": {"electrons_per_atom": 2.9, "centre_eV": -4.14, "lower_mark_eV": -5.6, "upper_mark_eV": -1.7}}, "states_at_the_fermi_level_per_eV_per_atom": 0.52, "mean_states_per_eV_per_atom_in_ranges_from_the_fermi_level": {"−1.5 to 0 eV": 0.81, "−0.3 to 0 eV": 0.89, "0 to 0.3 eV": 0.43, "0 to 1.5 eV": 0.39}, "shares_at_the_fermi_level_percent": {"Ru 4d": 59, "La 5d": 17, "Ge 4p": 9, "C 2p": 6, "La 4f": 2, "Ge 4s": 1, "the rest": 6}, "states_at_the_fermi_level_per_eV_per_atom_of_its_element": {"La 5d": 0.45, "La 4f": 0.054, "Ru 4d": 0.76, "Ge 4s": 0.029, "Ge 4p": 0.23, "C 2p": 0.14}}, "structure": {"cell": {"a": 4.073, "b": 11.162, "c": 7.315}, "sites": [["La", "4c", 0, 0.4482, 0.25], ["Ru", "8f", 0, 0.1623, 0.0589], ["Ge", "4c", 0, 0.7287, 0.25], ["C", "4a", 0, 0, 0]], "relaxed_in": "r²SCAN", "starting_structure": "a calculated one from the Alexandria database"}, "ground_state": {"method": "r²SCAN", "program": "our DFT code", "energy_above_hull_meV_per_atom": 0, "magnetic_order": "none"}, "notes_on_the_results": {"notes": ["Part of La 5d lies far down, among the s bands, which pull its lower mark down to −9.2 eV, and can pull its centre too, which comes out at −2.98 eV, so neither is given as a value.", "Within 1.5 eV of the Fermi level the density of states, per eV and atom and averaged over about 0.1 eV, is highest (1.07) at −0.25 eV. It stays above half of that from −0.53 to −0.03 eV. Within 1.5 eV of the Fermi level it is lowest (0.31) at +0.60 eV."]}, "run_times": {"this_property": ["Our DFT code, r²SCAN single point with density of states (10 atoms, 405 k-points, 2,601-point k-mesh for the density of states): 32 s on 16 vCPUs (AMD EPYC)."]}}